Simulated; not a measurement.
{"formula": "Sr5Bi2Te2S6", "space_group": "P-3m1", "property": "electric field gradients and quadrupole couplings", "method": {"name": "r²SCAN+rVV10", "program": "dft", "known_error": "In our tests on 74 crystals, 83 quadrupole couplings of various elements lay typically 10% from the measured ones, and within 25% four times in five, though small ones can be far off."}, "notes": ["The gradients are for atoms at rest. Vzz is the tensor's principal value of largest size. A coupling is the size of eQVzz/h, for the isotope's tabulated quadrupole moment Q (Stone, IAEA, INDC(NDS)-0833, 2021, and for Bi arXiv:2503.19488). A site's number counts its element's sites in the structure's order. The gradients are calculated with harder PAW data than usual, which can change the gradients at elements other than Bi by about a tenth.", "Spin–orbit coupling is left out, which can move the gradients at and beside Bi and Te. In our tests it moved some heavy elements' by next to nothing, and Bi's in Bi₂Se₃ by over half.", "The remaining notes are on the crystal's structure and ground state.", "The ground state's two gaps alone don't show whether spin–orbit coupling has inverted the bands.", "Without spin–orbit coupling, the gap in r²SCAN+rVV10 of a compound of Pb, Bi or Po can be far wider than the real one, as it is in PbTe and Bi₂Te₃.", "With spin–orbit coupling a gap in r²SCAN+rVV10 is usually too narrow, unless the bands are inverted, so it needn't be nearer the real one than the gap without."], "values": {"sites": {"Sr1": {"Vzz_1e21_V_per_m2": 0.049, "asymmetry": 0.0, "isotope": "87Sr", "quadrupole_coupling_size_MHz": 0.361, "highest_NQR_line_MHz": 0.06}, "Sr2": {"Vzz_1e21_V_per_m2": 0.051, "asymmetry": 0.0, "isotope": "87Sr", "quadrupole_coupling_size_MHz": 0.377, "highest_NQR_line_MHz": 0.063}, "Sr3": {"Vzz_1e21_V_per_m2": 0.26, "asymmetry": 0.0, "isotope": "87Sr", "quadrupole_coupling_size_MHz": 1.94, "highest_NQR_line_MHz": 0.323}, "Bi": {"Vzz_1e21_V_per_m2": 1.04, "asymmetry": 0.0, "Vzz_axis": "along c", "isotope": "209Bi", "quadrupole_coupling_size_MHz": 10.7, "highest_NQR_line_MHz": 1.78}, "Te": {"Vzz_1e21_V_per_m2": -1.71, "asymmetry": 0.0}, "S1": {"Vzz_1e21_V_per_m2": -0.05, "asymmetry": 0.0, "isotope": "33S", "quadrupole_coupling_size_MHz": 0.085, "highest_NQR_line_MHz": 0.042}, "S2": {"Vzz_1e21_V_per_m2": 0.52, "asymmetry": 0.0, "isotope": "33S", "quadrupole_coupling_size_MHz": 0.867, "highest_NQR_line_MHz": 0.434}, "S3": {"Vzz_1e21_V_per_m2": -0.03, "asymmetry": 0.0, "isotope": "33S", "quadrupole_coupling_size_MHz": 0.05, "highest_NQR_line_MHz": 0.025}}}, "structure": {"cell": {"a": 4.259, "c": 27.577}, "sites": [["Sr", "1a", 0, 0, 0], ["Sr", "2d", "1/3", "2/3", 0.1258], ["Sr", "2d", "1/3", "2/3", 0.7483], ["Bi", "2c", 0, 0, 0.3782], ["Te", "2d", "1/3", "2/3", 0.5577], ["S", "2c", 0, 0, 0.1887], ["S", "2d", "1/3", "2/3", 0.3132], ["S", "2d", "1/3", "2/3", 0.9371]], "relaxed_in": "r²SCAN+rVV10", "starting_structure": "a calculated one, made by putting other elements into a structure from the Materials Project or the Crystallography Open Database and relaxing it with the learned potential PET-OMat"}, "ground_state": {"method": "r²SCAN+rVV10", "program": "dft", "energy_above_hull_meV_per_atom": 9, "magnetic_order": "none"}, "notes_on_the_results": {"notes": ["By Löwdin's projections, Bi's p orbital along the axis of Vzz holds 0.80 electrons, and the two across it 0.81 each on average. These counts move charge from anions to cations, so they compare only between sites with like neighbours, and to about 0.03 electron. In our tests an imbalance of under 0.2 electron followed the gradient poorly."]}, "run_times": {"this_property": ["r²SCAN+rVV10 single point with electric field gradients (15 atoms, 144 k-points, 800 eV cutoff): 28 s on 16 vCPUs (AMD EPYC).", "r²SCAN+rVV10 single point (15 atoms, 144 k-points): 13 s on 16 vCPUs (AMD EPYC).", "Together these used 11 vCPU-minutes."]}}